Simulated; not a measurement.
{"formula": "EuSnF7", "space_group": "P2_1/c", "property": "Bader charges", "method": {"name": "r²SCAN, with Bader's analysis of the density", "program": "our DFT code", "known_error": "In our tests on over 100 crystals, our DFT code's and VASP's mean charges of an element differed by 0.01 e in the median, and by about 0.3 e at most, in perchlorates, where our DFT code's match a calculation with all the electrons."}, "notes": ["A Bader charge is not an oxidation state: in a salt it's usually smaller, and in an alloy it also counts how the atoms share the space.", "Our own script averages the atoms' charges, and gives any maximum of the density on a bond between two like atoms of a non-metal or metalloid to those atoms.", "The values leave out spin–orbit coupling.", "The remaining notes are on the crystal's structure and ground state.", "r²SCAN puts Eu's filled 4f levels too high, which narrows the gap of a compound of divalent Eu or closes it, and its volume can be 5% too small. It also binds trivalent Eu too weakly, by about 0.6 eV for each Eu atom beyond its usual error, in our test against measurement.", "Beside the open 4f shell of trivalent Ce, Eu or Yb, the gap in r²SCAN usually opens at the 4f levels, and was 4 to 8 times too narrow in our tests on five oxides.", "With spin–orbit coupling a gap in r²SCAN is usually too narrow, so it needn't be nearer the real one than the gap without.", "r²SCAN can choose the wrong magnetic order, or give one to a crystal that really has none."], "caution": "The crystal's structure or ground state is in some doubt; see the notes after the results.", "structure": {"cell": {"a": 9.043, "b": 5.621, "c": 12.167, "beta": 118.07}, "sites": [["Eu", "4e", 0.1876, 0.2417, 0.2656], ["Sn", "4e", 0.2724, 0.7424, 0.0434], ["F", "4e", 0.0265, 0.737, 0.9472], ["F", "4e", 0.0366, 0.5931, 0.7353], ["F", "4e", 0.259, 0.5485, 0.1738], ["F", "4e", 0.269, 0.0239, 0.1384], ["F", "4e", 0.2825, 0.0523, 0.4582], ["F", "4e", 0.2876, 0.5527, 0.4179], ["F", "4e", 0.4819, 0.2302, 0.3606]], "relaxed_in": "r²SCAN", "starting_structure": "a calculated one from the Materials Project"}, "values": {"mean_charges_e": {"Eu": 2.39, "Sn": 2.88, "F": -0.75}, "mean_basin_volumes_Å3": {"Eu": 14.3, "Sn": 9.2, "F": 15.4}}, "ground_state": {"method": "r²SCAN", "program": "our DFT code", "energy_above_hull_meV_per_atom": 0, "magnetic_order": "ferromagnetic", "kind_of_order_is_decided_in_this_method": false}, "notes_on_the_results": {"notes": ["The basins leave out 4% of the cell, where the density is under 0.001 electrons per bohr³.", "The remaining notes are on the crystal's structure and ground state.", "Its Eu has a moment of about 6 μB, which marks it as trivalent, or nearly so. The real trivalent ion has no moment in its ground state, since its orbital moment, which is left out here, cancels its spin. r²SCAN also puts its one empty majority-spin 4f level at or just above the Fermi level, which closes any real gap or makes it far too narrow.", "The magnetic order is undecided, since the lowest states are too close to rank with confidence.", "The ground state's band edges weren't searched for again with spin–orbit coupling, so its gap with that may be too wide."]}, "run_times": {"this_property": ["Our DFT code, r²SCAN single point with Bader charges (36 atoms, 96 k-points, spin-polarised): 5.0 min on 16 vCPUs (AMD EPYC)."]}}